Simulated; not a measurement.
{"formula": "CrPSe3", "space_group": "Pnma", "property": "electric field gradients and quadrupole couplings", "method": {"name": "r²SCAN+rVV10", "program": "dft", "known_error": "In our tests on 74 crystals, none a known magnet or with a U, 83 quadrupole couplings lay typically 10% from the measured ones, but small ones can be far off, and in four salts with nearly degenerate d orbitals Fe's Mössbauer splittings were mostly 1.6 to 3 times too large."}, "notes": ["The gradients are for atoms at rest. Vzz is the tensor's principal value of largest size. A coupling is the size of eQVzz/h, for the isotope's tabulated quadrupole moment Q (Stone, IAEA, INDC(NDS)-0833, 2021). A site's number counts its element's sites in the structure's order.", "The gradients are those of the magnetic state, whose order, uneven filling of the orbitals or slight distortion can give a site a gradient or an asymmetry that the structure's symmetry forbids. Where it makes a site's atoms differ, the largest is given. An NQR line leaves out the hyperfine field of that order, which would split it.", "The remaining notes are on the crystal's structure and ground state.", "r²SCAN+rVV10 can choose the wrong magnetic order, or give one to a crystal that really has none."], "caution": "Some of these results are doubtful; see the notes after them.", "structure": {"cell": {"a": 9.393, "b": 3.582, "c": 13.28}, "sites": [["Cr", "4c", 0.1508, 0.25, 0.0432], ["P", "4c", 0.0636, 0.25, 0.6407], ["Se", "4c", 0.0039, 0.25, 0.8879], ["Se", "4c", 0.1696, 0.25, 0.4839], ["Se", "4c", 0.2941, 0.25, 0.2067]], "relaxed_in": "r²SCAN+rVV10", "starting_structure": "a guess, made by putting other elements into another crystal's structure, and relaxing or resizing it with learned potentials"}, "values": {"sites": {"Cr": {"Vzz_1e21_V_per_m2": 0.85, "asymmetry": 0.56, "Vzz_axis": "at 53° to its shortest bond (to Se)", "isotope": "53Cr", "quadrupole_coupling_size_MHz": 3.08, "highest_NQR_line_MHz": 1.62}, "P": {"Vzz_1e21_V_per_m2": -8.39, "asymmetry": 0.1}, "Se1": {"Vzz_1e21_V_per_m2": -1.78, "asymmetry": 0.9}, "Se2": {"Vzz_1e21_V_per_m2": 33.7, "asymmetry": 0.23}, "Se3": {"Vzz_1e21_V_per_m2": -37.3, "asymmetry": 0.46}}}, "ground_state": {"method": "r²SCAN+rVV10", "program": "dft", "energy_above_hull_meV_per_atom": 58, "magnetic_order": "ferromagnetic"}, "notes_on_the_results": {"notes": ["By Löwdin's projections, Cr's d orbitals hold 4.77 electrons, and dxy + dx²−y² − (dxz + dyz)/2 − dz² is +0.05, with z along the axis of Vzz. These counts move charge from anions to cations, so they compare only between sites with like neighbours, and to about 0.03 electron. A positive imbalance makes Vzz more positive, but uneven p orbitals, which aren't counted, often outweigh it.", "Where the asymmetry is near 1, Vzz's sign and axis say little.", "The remaining notes are on the crystal's structure and ground state.", "Calculated moments can open a gap as narrow as this crystal's in one that is really a metal, as r²SCAN's do in TaSe₂, though a real gap may also be wider."]}, "run_times": {"this_property": ["r²SCAN+rVV10 single point with electric field gradients (20 atoms, 128 k-points, spin-polarised): 2.1 min on 16 vCPUs (Intel Xeon).", "r²SCAN+rVV10 single point (20 atoms, 128 k-points, spin-polarised): 2.2 min on 16 vCPUs (Intel Xeon).", "Together these used 69 vCPU-minutes."]}}